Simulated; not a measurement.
{"series": "The Σ19 (532)[-111] symmetric tilt boundary in fcc crystals", "what_changes": "the crystal", "about": "These values are gathered from the members' own records, and the series may have further members that aren't given here. A pair of members is compared in the methods that have both. The methods disagree on it if two put it in opposite orders, each by more than any stated margin, and it's otherwise too close to tell if one is within that margin. Signs are counted likewise. A percentage is null where the mean size is within the margin. Agreement between methods doesn't show that they're right.", "quantities": [{"quantity": "the boundary's energy, in J/m²", "methods_and_checks": [{"for": ["Ag", "Al", "Au", "Cu", "Ir", "Rh"], "about": "DFT at 0 K in the DFT code, on the lowest form that a search with potentials found, but for any that was set aside. r²SCAN relaxed it, and PBEsol and RPBE are single points, scaled to their own bulk volumes. The parted faces keep the boundary's repeat, with no larger reconstruction, and may keep part of the boundary. This sort missed its lab check, of clean boundaries in metals. The median of three of our higher-energy boundaries stood for a polycrystal. The energies were measured hot, and ours are at 0 K. Works of separation are unchecked."}, {"for": ["Pd", "Pt"], "about": "DFT at 0 K in the DFT code, on the lowest form that a search with potentials found, but for any that was set aside. The parted faces keep the boundary's repeat, with no larger reconstruction, and may keep part of the boundary. This sort missed its lab check, of clean boundaries in metals. The median of three of our higher-energy boundaries stood for a polycrystal. The energies were measured hot, and ours are at 0 K. Works of separation are unchecked."}], "members": [{"member": "Ag", "r²SCAN": 0.545, "PBEsol": 0.658, "RPBE": 0.435}, {"member": "Al", "r²SCAN": 0.654, "PBEsol": 0.559, "RPBE": 0.493}, {"member": "Au", "r²SCAN": 0.37, "PBEsol": 0.497, "RPBE": 0.308}, {"member": "Cu", "r²SCAN": 0.943, "PBEsol": 0.984, "RPBE": 0.766}, {"member": "Ir", "r²SCAN": 1.565, "PBEsol": 1.718, "RPBE": 1.44}, {"member": "Pd"}, {"member": "Pt"}, {"member": "Rh", "r²SCAN": 1.379, "PBEsol": 1.546, "RPBE": 1.255}]}, {"quantity": "the work of separation, in J/m²", "methods_and_checks": [{"for": ["Ag", "Al", "Au", "Cu", "Ir", "Rh"], "about": "DFT at 0 K in the DFT code, on the lowest form that a search with potentials found, but for any that was set aside. r²SCAN relaxed it, and PBEsol and RPBE are single points, scaled to their own bulk volumes. The parted faces keep the boundary's repeat, with no larger reconstruction, and may keep part of the boundary. This sort missed its lab check, of clean boundaries in metals. The median of three of our higher-energy boundaries stood for a polycrystal. The energies were measured hot, and ours are at 0 K. Works of separation are unchecked."}, {"for": ["Pd", "Pt"], "about": "DFT at 0 K in the DFT code, on the lowest form that a search with potentials found, but for any that was set aside. The parted faces keep the boundary's repeat, with no larger reconstruction, and may keep part of the boundary. This sort missed its lab check, of clean boundaries in metals. The median of three of our higher-energy boundaries stood for a polycrystal. The energies were measured hot, and ours are at 0 K. Works of separation are unchecked."}], "members": [{"member": "Ag", "r²SCAN": 1.6, "PBEsol": 1.72, "RPBE": 0.89}, {"member": "Al", "r²SCAN": 1.55, "PBEsol": 1.72, "RPBE": 1.28}, {"member": "Au", "r²SCAN": 1.68, "PBEsol": 1.87, "RPBE": 0.95}, {"member": "Cu", "r²SCAN": 2.75, "PBEsol": 2.9, "RPBE": 1.9}, {"member": "Ir", "r²SCAN": 4.61, "PBEsol": 4.86, "RPBE": 3.72}, {"member": "Pd"}, {"member": "Pt"}, {"member": "Rh", "r²SCAN": 3.96, "PBEsol": 4.25, "RPBE": 3.08}]}, {"quantity": "the excess volume, in Å³/Å²", "methods_and_checks": [{"for": ["Ag", "Al", "Au", "Cu", "Ir", "Rh"], "about": "DFT at 0 K in the DFT code, on the lowest form that a search with potentials found, but for any that was set aside. r²SCAN relaxed it, and PBEsol and RPBE are single points, scaled to their own bulk volumes. The parted faces keep the boundary's repeat, with no larger reconstruction, and may keep part of the boundary. This sort missed its lab check, of clean boundaries in metals. The median of three of our higher-energy boundaries stood for a polycrystal. The energies were measured hot, and ours are at 0 K. Works of separation are unchecked."}, {"for": ["Pd", "Pt"], "about": "DFT at 0 K in the DFT code, on the lowest form that a search with potentials found, but for any that was set aside. The parted faces keep the boundary's repeat, with no larger reconstruction, and may keep part of the boundary. This sort missed its lab check, of clean boundaries in metals. The median of three of our higher-energy boundaries stood for a polycrystal. The energies were measured hot, and ours are at 0 K. Works of separation are unchecked."}], "members": [{"member": "Ag", "r²SCAN": 0.29}, {"member": "Al", "r²SCAN": 0.45}, {"member": "Au", "r²SCAN": 0.3}, {"member": "Cu", "r²SCAN": 0.24}, {"member": "Ir", "r²SCAN": 0.29}, {"member": "Pd"}, {"member": "Pt"}, {"member": "Rh", "r²SCAN": 0.26}]}]}